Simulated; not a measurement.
{"formula": "CuAl2O4", "space_group": "I4_1/amd", "property": "Bader charges", "method": {"name": "r²SCAN+U (U = 3 eV on Cu), with Bader's analysis of the density", "program": "our DFT code", "known_error": "In our tests on over 100 crystals, our DFT code's and VASP's mean charges of an element differed by 0.01 e in the median, and by about 0.3 e at most, in perchlorates, where our DFT code's match a calculation with all the electrons."}, "notes": ["A Bader charge is not an oxidation state: in a salt it's usually smaller, and in an alloy it also counts how the atoms share the space.", "Our own script averages the atoms' charges, and gives any maximum of the density on a bond between two like atoms of a non-metal or metalloid to those atoms.", "The remaining notes are on the crystal's structure and ground state.", "In our tests on ten oxides and oxychlorides of divalent Cu, the gap in r²SCAN with a U missed measured ones by 0.4 eV on average, and was from 1.0 too narrow to 0.4 too wide.", "r²SCAN+U can choose the wrong magnetic order, or give one to a crystal that really has none."], "structure": {"origin_choice": 2, "cell": {"a": 5.851, "c": 7.637}, "sites": [["Cu", "4a", 0, 0.75, 0.125], ["Al", "8d", 0, 0, 0.5], ["O", "16h", 0, 0.0377, 0.2534]], "relaxed_in": "r²SCAN+U (U = 3 eV on Cu)", "starting_structure": "a calculated one from the Open Quantum Materials Database"}, "values": {"mean_charges_e": {"Cu": 1.25, "Al": 2.58, "O": -1.6}, "mean_basin_volumes_Å3": {"Cu": 10.2, "Al": 3.2, "O": 12.2}}, "ground_state": {"method": "r²SCAN+U", "program": "our DFT code", "energy_above_hull_meV_per_atom": 42, "magnetic_order": "antiferromagnetic"}, "run_times": {"this_property": ["Our DFT code, r²SCAN+U single point with Bader charges (28 atoms, 150 k-points, spin-polarised): 34 s on 16 vCPUs (AMD EPYC)."]}}